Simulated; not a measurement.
{"formula": "AlTaO4", "space_group": "Pnc2", "property": "Pockels effect", "method": {"name": "r²SCAN perturbation theory for χ⁽²⁾, the Raman tensors, the Born charges and the vibrations at Γ, in a clamped cell at 0 K and at low optical frequency", "program": "The DFT code, with our own scripts for combining those by Veithen, Gonze and Ghosez's formula", "known_error": "In our tests on ten bulk crystals with gaps over 1.5 eV in r²SCAN, a main entry was typically 16% from the measured one and 0.6 to 1.3 times it, but three or four times off against films of AlN and GaN, and other entries were rougher."}, "notes": ["r is in Voigt's notation, with x, y and z along a, b and c. Symmetry gives the entries that aren't listed, and all change sign in the inverted crystal.", "Each largest value is over all polarisations of the light and directions of the field. The field's sense, which isn't given, is the one that makes r positive, and its parts' signs follow that.", "A field E changes the refractive index n by −n³rE/2.", "The values leave out spin–orbit coupling.", "The remaining notes are on the crystal's structure and ground state.", "In a wide-gap oxide of Ti, V, Nb, Ta, Mo or W, the gap in r²SCAN is typically 0 to 15% below the measured edge of absorption, by our tests."], "structure": {"cell": {"a": 4.836, "b": 4.583, "c": 5.467}, "sites": [["Al", "2a", 0, 0, 0], ["Ta", "2b", 0.5, 0, 0.3481], ["O", "4c", 0.1715, 0.2343, 0.271], ["O", "4c", 0.3202, 0.7166, 0.5442]], "relaxed_in": "r²SCAN", "starting_structure": "a calculated one from the Alexandria database"}, "values": {"largest_r_pm_per_V": 4.98, "largest_n3r_pm_per_V": 42.6, "largest_n3r_over_the_permittivity_along_the_field_pm_per_V": 2.29, "of_the_largest_r": {"light_polarised": "along c", "field": "along c", "electrons_part_pm_per_V": 0.57, "ions_part_pm_per_V": 4.4, "clamped_permittivity_along_the_field": 18.6, "vibrations_that_give_most": [{"frequency_cm-1": 330, "part_pm_per_V": 1.63, "kinetic_energy": "53% on Al and 46% on O"}, {"frequency_cm-1": 495, "part_pm_per_V": 1.13, "kinetic_energy": "99% on O"}, {"frequency_cm-1": 179, "part_pm_per_V": 0.83, "kinetic_energy": "39% on O, 34% on Al and 27% on Ta"}]}, "r_pm_per_V": {"r33": 4.98, "r51": 2.42, "r13": 1.45, "r42": 0.98, "r23": 0.34}, "electrons_parts_pm_per_V": {"r33": 0.57, "r51": 0.08, "r13": 0.08, "r42": -0.34, "r23": -0.32}, "ions_parts_pm_per_V": {"r33": 4.4, "r51": 2.34, "r13": 1.38, "r42": 1.33, "r23": 0.65}, "refractive_indices_for_light_polarised": {"along a": 2.055, "along b": 2.136, "along c": 2.045}}, "ground_state": {"method": "r²SCAN", "program": "dft", "energy_above_hull_meV_per_atom": 40, "magnetic_order": "none"}, "notes_on_the_results": {"notes": ["The electrons' response keeps r²SCAN's own gap, which is about 4.1 eV on its k-mesh, though a mesh can miss the band edges. The cell is clamped, as above its acoustic resonances, so the part that a piezoelectric strain adds is left out.", "The product n³r is largest for about the same light and field as r.", "The ratio of n³r to the clamped permittivity along the field is largest for about the same light and field as r.", "The remaining notes are on the crystal's structure and ground state.", "The crystal lies 40 meV per atom above another structure of this formula, a measured one (COD 9004254) in space group Pbcn."]}, "run_times": {"this_property": ["r²SCAN DFPT Raman tensors and χ⁽²⁾ with their ground state (12 atoms, 48 k-points, 80-point k-mesh for the density and further k-points of its own for the field's response): 14 s on 16 vCPUs (AMD EPYC).", "r²SCAN DFPT Γ-point phonons, permittivity and Born charges with their ground state (12 atoms, 96 k-points, further k-points of its own for the field's response): 22 s on 16 vCPUs (Intel Xeon).", "Together these used 9.6 vCPU-minutes."]}}